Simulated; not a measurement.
{"formula": "C4H4CdN4O6", "space_group": "P2_1/c", "property": "Bader charges", "method": {"name": "r²SCAN+rVV10, with Bader's analysis of the density", "program": "our DFT code", "known_error": "In our tests on over 100 crystals, our DFT code's and VASP's mean charges of an element differed by 0.01 e in the median, and by about 0.3 e at most, in perchlorates, where our DFT code's match a calculation with all the electrons."}, "notes": ["Sites are numbered by element in the order of the structure's list, and are given only where an element's atoms differ by 0.05 e or more.", "A Bader charge is not an oxidation state: in a salt it's usually smaller, and in an alloy it also counts how the atoms share the space.", "Our own script averages the atoms' charges, and gives any maximum of the density on a bond between two like atoms of a non-metal or metalloid to those atoms.", "The remaining notes are on the crystal's structure and ground state.", "The gap in r²SCAN+rVV10 is typically 20 to 30% too narrow, by our tests."], "structure": {"cell": {"a": 7.049, "b": 9.264, "c": 14.266, "beta": 118.25}, "sites": [["Cd", "4e", 0.1423, 0.0656, 0.2844], ["C", "4e", 0.1212, 0.0534, 0.5976], ["C", "4e", 0.1335, 0.0357, 0.9619], ["C", "4e", 0.1739, 0.0756, 0.5165], ["C", "4e", 0.1836, 0.0659, 0.0663], ["O", "4e", 0.023, 0.7025, 0.7494], ["O", "4e", 0.2657, 0.6287, 0.3101], ["O", "4e", 0.2695, 0.7446, 0.5905], ["O", "4e", 0.3615, 0.6458, 0.8255], ["O", "4e", 0.4218, 0.1937, 0.278], ["O", "4e", 0.4778, 0.1683, 0.4398], ["N", "4e", 0.0495, 0.0303, 0.1043], ["N", "4e", 0.0531, 0.0222, 0.4191], ["N", "4e", 0.2211, 0.7412, 0.7959], ["N", "4e", 0.4521, 0.7075, 0.1228], ["H", "4e", 0.2217, 0.0972, 0.6762], ["H", "4e", 0.2431, 0.0652, 0.9316], ["H", "4e", 0.3165, 0.1354, 0.5311], ["H", "4e", 0.3346, 0.1172, 0.12]], "relaxed_in": "r²SCAN+rVV10", "starting_structure": "a measured one from the Crystallography Open Database"}, "values": {"mean_charges_e": {"Cd": 1.38, "C": 0.57, "O": -0.56, "N": -0.21, "H": 0.14}, "charges_of_unlike_sites_e": {"O1": -0.62, "O2": -0.53, "O3": -0.52, "O4": -0.53, "O5": -0.6, "O6": -0.59, "N1": -1.3, "N2": -1.3, "N3": 0.89, "N4": 0.88, "H1": 0.14, "H2": 0.11, "H3": 0.16, "H4": 0.16}, "mean_basin_volumes_Å3": {"Cd": 14.4, "C": 9.3, "O": 15.0, "N": 9.5, "H": 5.3}}, "ground_state": {"method": "r²SCAN+rVV10", "program": "our DFT code", "energy_above_hull_meV_per_atom": 601, "magnetic_order": "none"}, "notes_on_the_results": {"notes": ["The basins leave out 2% of the cell, where the density is under 0.001 electrons per bohr³."]}, "run_times": {"this_property": ["Our DFT code, r²SCAN+rVV10 single point with Bader charges (76 atoms, 48 k-points): 48 s on 16 vCPUs (AMD EPYC)."]}}